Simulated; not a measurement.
{"formula": "GdZrF7", "space_group": "P2_1", "property": "band gap", "method": {"name": "HSE06, without phonons or spin–orbit coupling", "program": "dft", "known_error": "In our tests on 19 halides to which it gave over 6 eV, HSE06 was 2 eV narrower than the measured gap on average."}, "notes": ["HSE06 with spin–orbit coupling isn't set up here for magnets.", "Coordinates of k are in the reciprocal axes of the conventional cell.", "The remaining notes are on the crystal's structure and ground state.", "r²SCAN can choose the wrong magnetic order, or give one to a crystal that really has none."], "caution": "The crystal's structure or ground state is in some doubt; see the notes after the results.", "structure": {"cell": {"a": 6.127, "b": 5.801, "c": 8.302, "beta": 102.86}, "sites": [["Gd", "2a", 0.1539, 0, 0.1871], ["Zr", "2a", 0.314, 0.9913, 0.7251], ["F", "2a", 0.068, 0.2259, 0.7101], ["F", "2a", 0.0479, 0.3044, 0.0223], ["F", "2a", 0.1008, 0.722, 0.709], ["F", "2a", 0.2647, 0.9982, 0.4779], ["F", "2a", 0.3594, 0.9871, 0.9725], ["F", "2a", 0.4456, 0.2516, 0.2666], ["F", "2a", 0.4375, 0.7272, 0.2545]], "relaxed_in": "r²SCAN", "starting_structure": "a calculated one from the Materials Project"}, "values": {"band_gap_eV": 8.45, "gap_type": "indirect, but nearly direct", "valence_top_at": "zone-boundary point k = (0.5, 0, −0.5)", "conduction_bottom_at": "Γ", "least_direct_gap_eV": 8.46, "least_direct_gap_at": "Γ", "band_gap_with_spin_orbit_eV": null}, "ground_state": {"method": "r²SCAN", "program": "dft", "energy_above_hull_meV_per_atom": 23, "band_gap_eV": 6.49, "magnetic_order": "antiferromagnetic", "kind_of_order_is_decided_in_this_method": false}, "notes_on_the_results": {"notes": ["The remaining notes are on the crystal's structure and ground state.", "Another structure of this formula, one built by analogy in space group P2_1/c, lies 5 meV per atom below the crystal.", "The magnetic order is undecided, since the lowest states are too close to rank with confidence.", "The gap depends on the order: in r²SCAN and on the same k-points, another state, with a net moment of 7.0 μB per formula unit, has a gap that is 0.10 eV narrower."]}, "run_times": {"this_property": ["HSE06 single point with band energies (18 atoms, 18 k-points, bands at 6 k-points, spin-polarised): 39 s on 16 vCPUs (AMD EPYC)."]}}